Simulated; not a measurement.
{"title": "A matched pair for the selective deposition of HfO₂: HfCl₄, with hexyne as the inhibitor, on Cu(111) and on Ta₂O₅", "precursor": "HfCl₄ [hafnium tetrachloride]", "inhibitor": "hexyne [3-hexyne]", "co-reactant": "H₂O [water]", "series": ["Selective deposition: HfCl₄ [hafnium tetrachloride], after each inhibitor, on two surfaces. The first is bare Cu(111), and the second is amorphous Ta₂O₅ with 4.7 OH per nm²", "Selective deposition: HfCl₄ [hafnium tetrachloride], after hexyne [3-hexyne], on two surfaces. The first is bare Cu(111), and the second is each member in turn"], "method": "Plane-wave PAW DFT, on periodic slabs. Learned potentials quenched any glass and proposed the poses and paths, and r²SCAN+rVV10 refined the lowest, so it gives the structures, bond lengths and charges. The other functionals' energies are single points on those structures, with hybrids only where the slab has a gap. A lower pose or path may exist, and only a few sorts of first reaction were searched. On a layer those were up to three sorts at what is left of the surface, and one attack on the inhibitor.", "known_errors": "Such calculations failed our test of whether they predict a measured selectivity. A kinetic rule, which we fixed beforehand, turned their energies into a call of growth on one surface, on the other, or with no selectivity. It was right for 22 of 50 published cases (44%), where always saying “no selectivity” is right for 25. Of the 25 selective cases it got 6 and had 3 backwards, and it called 9 of the other 25 selective. Where all the functionals agreed it was right for 19 of 38. On 24 further cases it got 11, as does that same guess. This tests the slabs, the energies and that rule together, and says nothing of any one energy's accuracy. The simpler comparisons of rates that are given here weren't tested themselves, and neither they nor the methods' agreement should be read as a forecast of whether or where a film grows. Each surface is one small, ideal patch, which is taken to stay as it is. A rate is that of the most reactive site that was found, however scarce, so a face with few such sites can seem as reactive as one with many. Steps, grain boundaries, dirt, later reactions, the precursor's decomposition in the gas and the growth of nuclei are left out, so a ratio of first steps' rates isn't a film's selectivity. This method's transition states missed our check against measurements: r²SCAN+rVV10 put 18 of 19, mostly of small molecules on silicon and metals, lower against the gas than experiments do, and was off by 0.38 eV on average (76% of their mean size, or 3.7 decades in a rate at 250 °C), and rev-vdW-DF2 by 0.30 eV (59%). A second check judged r²SCAN+rVV10's mean errors by pass marks that we fixed beforehand. Its measurements are mostly of small molecules, and its desorptions mostly of weakly bound ones, near 200 K. The 55 free-energy barriers to desorption from metals were 22% off, mostly too high, which passes, but is no better than guessing one value for all (rev-vdW-DF2 was 30% off, mostly too low, and misses). Without Au and Ag r²SCAN+rVV10's error is 32%, which would miss. The 31 on bare oxides and graphite were 18% off, which passes (rev-vdW-DF2 was 29% off, and misses). The 20 prefactors of desorption were 1.5 decades off, mostly too high, which only just passes, but is no better than guessing one value for all. The 16 free-energy barriers to a first reaction on metals were 26% off, mostly too low, which misses (rev-vdW-DF2 was 26% off, mostly too low, and misses). The 14 free-energy barriers to a layer's decomposition on metals were 51% off, mostly too high, which misses, and is no better than guessing one value for all (rev-vdW-DF2 was 50% off, and misses). The worst was four times too high, in a perfect layer that left its fragments no free site, and 3 more layers gave no value. The 10 chances that a precursor reacts at a collision were 4.2 decades off, too high in 8, which misses, and is no better than guessing one value for all (rev-vdW-DF2 was 4.0 decades off, too high in 8, and misses). About half of those references are our estimates from the dose that saturates a face, whereas the calculation is for its best site. The 12 chances that H₂ or CH₄ reacts at a collision with a metal were 1.6 decades off, too high in 12, which passes (rev-vdW-DF2 was 1.0 decades off, too high in 10, and passes). The 43 full layers' densities were 27% off, which misses. On metals the outcome was right for 42 of 43 molecules that react on heating, and 18 of 27 that leave whole, which misses. Another 5 of its slowest cases hadn't ended. No rate was checked for a precursor of Mo, Ru or Hf, on a native oxide, or for any precursor on a layer. The Ta₂O₅ slab isn't in its lowest form. The values here count from the slab as it was prepared, unless they say otherwise.", "definitions": "Energies are electronic ones, in eV, with no zero-point term. A binding energy, a top and a reaction energy count from the surface and the molecule apart, and are negative where they lie lower. A reaction's top is its highest saddle, or what stands in for one, and its products may lie higher still. Its barrier is that top above the whole molecule's bound state, as it's given. No barrier was searched between that state and the gas or a path's start, so the desorption barrier is taken as the binding's size. A reaction's values are those of the site where its path was followed, and its product may lie lower at another. A table of the fastest reaction's rates takes each method's own fastest at each temperature. But on a layer each reaction's way in from the gas was followed too, and gives the top where it's the harder step. A layer's loss counts from the intact layer, with any co-reactant apart. It's that of one of the better-held molecules, so a weaker one may go sooner, and the last ones later. A method that has no value for it is given r²SCAN+rVV10's in the fates. Those and the uptakes are a freshly dosed layer's, before any co-reactant. A star marks what is bound to the surface, and ·H a molecule or ligand that has taken up a hydrogen.", "rates": {"about": "Rates are by transition-state theory, from each named method's energies on r²SCAN+rVV10's structures, with a value for each temperature. The spread is the range of the methods' logarithms. rev-vdW-DF2 and optB88-vdW are close kin, so their agreement shows little. Gases are ideal, with their translation, rigid rotation, symmetry number and spin. Calculated vibrations are r²SCAN+rVV10's harmonic ones, of the whole molecule and of the surface's light atoms that it engages. A small imaginary one counts as real, and any under 50 cm⁻¹ is raised to that. Vibrations from the clean face are r²SCAN+rVV10's harmonic ones for the same sort of state without the inhibitor, so they leave out any entropy that crowding takes. Estimated vibrations come from a rule of ours, which turns a gas's rigid motions into soft vibrations and is fitted to calculated ones, so their prefactors are only typical ones. On 919 calculated states, most of them outside that fit, it misses the free energy's thermal part by 12% on average (about 13-fold in a rate at 280 °C), and by far more with bulky ligands, so it's shifted to match a like calculated state where there is one. Every site is taken to cover 0.2 nm², to match the calculated one, to ignore its neighbours and to trap each molecule that strikes it while it's empty. Desorption follows from that by detailed balance. “At once” marks a constant over kT/h, about 10¹³ s⁻¹, where this theory fails and no spread is given. A reaction's rate is how fast an unreacted site is converted for good, if that were its only reaction. A product can fall back until its by-product leaves, or until a further step uses it up, which is assumed to take a second. Only the time that a site spends unreacted is counted, so a rate can exceed that step's. A layer's group that leaves as a molecule counts as lost only once it's in the gas. An H atom that splits off an arriving molecule on a metal is assumed not to return. The rate includes the wait for a molecule, so it can't exceed the collisions, and methods that all reach that limit may still differ on the barrier. Tunnelling, other conformers and a weakly bound molecule's free gliding are left out, so the spread isn't the whole error. These are single steps on an ideal face, and not rates of growth.", "celsius": [150, 250, 350], "pressures_Pa": {"precursor": 10, "inhibitor": 100, "co-reactant": 100}}, "surfaces": {"Cu(111)": {"is": "bare Cu(111)", "work_function_eV": {"r²SCAN+rVV10": 4.93}}, "Ta₂O₅": {"is": "amorphous Ta₂O₅ with 4.7 OH per nm²", "note": "This is one patch of 1.3 nm² of one glass, whose sites differ from each other and from other patches'.", "slab's_band_edges_from_the_vacuum_eV": {"r²SCAN+rVV10": {"highest_filled": -6.63, "lowest_empty": -2.87}, "HSE06-D3(BJ)": {"highest_filled": -7.41, "lowest_empty": -2.54}}}}, "precursor_on_the_clean_surfaces": {"Cu(111)": {"cell": "0.88 nm², 64 atoms before the gas, 4×4 k-points and 510 eV", "whole_molecule": {"shortest_distances_Å": {"its Hf to the face's Cu": 2.51, "its Cl to the face's Cu": 2.43}, "its_most_stretched_bond": "Hf–Cl, by 8%", "bader_charge_of_the_bound_molecule_e": -0.3, "binding_energy_eV": {"r²SCAN+rVV10": -1.24, "rev-vdW-DF2": -0.72, "optB88-vdW": -0.78, "spread": "0.52 eV (42%)"}, "vibrations": "calculated", "desorption": {"log10_prefactor_per_second_at_250_C": 16.5, "log10_rate_constant_per_second": {"r²SCAN+rVV10": [3.0, 5.6, 7.4], "rev-vdW-DF2": [9.2, 10.6, 11.6], "optB88-vdW": [8.5, 10.1, 11.1], "spread": [6.2, 5.0, 4.2]}}}, "fastest_reaction_by_r²SCAN+rVV10_at_250_C": {"equation": "HfCl₄ → HfCl₃* + Cl*", "doubts": ["Some of these results are doubtful; see the notes after them."], "sort": "scission of its Hf–Cl bond", "lengths_at_its_top_Å": {"Hf–Cl, parting": 2.95}, "bader_charge_of_the_gas's_atoms_at_its_end_e": -0.21, "barrier_eV": {"r²SCAN+rVV10": 0.13, "rev-vdW-DF2": 0.08, "optB88-vdW": 0.08, "spread": "0.05 eV (38%)"}, "top_eV": {"r²SCAN+rVV10": -1.11, "rev-vdW-DF2": -0.64, "optB88-vdW": -0.7, "spread": "0.47 eV (42%)"}, "reaction_energy_eV": {"r²SCAN+rVV10": -1.19, "rev-vdW-DF2": -0.71, "optB88-vdW": -0.77, "spread": "0.48 eV (40%)"}, "vibrations": "calculated", "log10_prefactor_per_second_at_250_C": 12.8, "notes_on_the_results": {"doubts": ["By r²SCAN+rVV10 at 250 °C its product mostly falls back, so its rate rests on the assumed further step, and would be higher if that is quicker, as when its parts move apart on the metal or one of them desorbs."]}}, "log10_rate_of_the_fastest_reaction_per_site_per_second": {"r²SCAN+rVV10": [0.0, -1.4, -3.1], "rev-vdW-DF2": [-4.6, -6.1, -7.0], "optB88-vdW": [-3.9, -5.5, -6.5], "spread": [4.6, 4.7, 3.9]}}, "Ta₂O₅": {"whole_molecule": {"shortest_distances_Å": {"its Hf to the face's O": 2.13, "its Cl to the face's Ta": 2.62, "its Cl to the face's H": 2.24}, "its_most_stretched_bond": "Hf–Cl, by 11%", "bader_charge_of_the_bound_molecule_e": -0.06, "binding_energy_eV": {"r²SCAN+rVV10": -2.21, "rev-vdW-DF2": -1.84, "optB88-vdW": -2.1, "HSE06-D3(BJ)": -2.33, "ωB97M-V": -2.36, "spread": "0.52 eV (24%)"}, "vibrations": "calculated", "desorption": {"log10_prefactor_per_second_at_250_C": 17.9, "log10_rate_constant_per_second": {"r²SCAN+rVV10": [-7.1, -2.3, 0.9], "rev-vdW-DF2": [-2.7, 1.3, 3.9], "optB88-vdW": [-5.7, -1.2, 1.9], "HSE06-D3(BJ)": [-8.6, -3.5, -0.1], "ωB97M-V": [-8.9, -3.8, -0.3], "spread": [6.2, 5.1, 4.2]}}}, "fastest_reaction_by_r²SCAN+rVV10_at_250_C": {"equation": "O–H* + HfCl₄ → O–HfCl₃* + HCl", "sort": "exchange of its Cl with the face's O–H", "lengths_at_its_top_Å": {"O–H, parting": 1.37, "H–Cl, forming": 1.44, "Hf–O, forming": 2.04}, "barrier_eV": {"r²SCAN+rVV10": 0.83, "rev-vdW-DF2": 0.7, "optB88-vdW": 0.76, "HSE06-D3(BJ)": 0.78, "ωB97M-V": 0.99, "spread": "0.29 eV (35%)"}, "top_eV": {"r²SCAN+rVV10": -1.38, "rev-vdW-DF2": -1.14, "optB88-vdW": -1.33, "HSE06-D3(BJ)": -1.56, "ωB97M-V": -1.37, "spread": "0.42 eV (30%)"}, "reaction_energy_with_the_by_product_in_the_gas_eV": {"r²SCAN+rVV10": -1.47, "rev-vdW-DF2": -1.23, "optB88-vdW": -1.43, "HSE06-D3(BJ)": -1.6, "ωB97M-V": -1.63, "spread": "0.40 eV (27%)"}, "desorption_barrier_of_the_by_product_eV": {"r²SCAN+rVV10": 0.3, "rev-vdW-DF2": 0.3, "optB88-vdW": 0.33, "HSE06-D3(BJ)": 0.43, "ωB97M-V": 0.23, "spread": "0.20 eV (67%)"}, "vibrations": "calculated and estimated", "log10_prefactor_per_second_at_250_C": 13.5, "notes_on_the_results": {"doubts": ["A path with a saddle 0.28 eV lower was passed over, for its poorer product or its other stages."]}}, "log10_rate_of_the_fastest_reaction_per_site_per_second": {"r²SCAN+rVV10": [4.1, 4.1, 4.1], "rev-vdW-DF2": [4.2, 4.1, 4.1], "optB88-vdW": [4.1, 4.1, 4.1], "HSE06-D3(BJ)": [4.1, 4.1, 4.1], "ωB97M-V": [3.2, 4.1, 4.1], "spread": [1.0, 0.0, 0.0]}, "other_reactions": [{"equation": "HfCl₄ → HfCl₃* + Cl*", "doubts": ["Some of these results are doubtful; see the notes after them."], "r²SCAN+rVV10": {"reaction_energy_eV": -2.2}, "notes_on_the_results": {"doubts": ["At 250 °C its product mostly falls back.", "Its top has no imaginary vibration among the atoms that were moved, so it's very flat, or needs more of the face to move."]}}]}}, "inhibitor_on_the_clean_surfaces": {"Cu(111)": {"cell": "0.88 nm², 64 atoms before the gas, 4×4 k-points and 510 eV", "whole_molecule": {"shortest_distances_Å": {"its C to the face's Cu": 2.06}, "its_most_stretched_bond": "C–C, by 14%", "bader_charge_of_the_bound_molecule_e": -0.64, "binding_energy_eV": {"r²SCAN+rVV10": -1.9, "rev-vdW-DF2": -1.41, "optB88-vdW": -1.36, "spread": "0.54 eV (28%)"}, "vibrations": "calculated", "desorption": {"log10_prefactor_per_second_at_250_C": 18.7, "log10_rate_constant_per_second": {"r²SCAN+rVV10": [-3.5, 0.7, 3.6], "rev-vdW-DF2": [2.3, 5.4, 7.5], "optB88-vdW": [3.0, 6.0, 8.0], "spread": [6.5, 5.3, 4.4]}}}, "fastest_reaction_by_r²SCAN+rVV10_at_250_C": {"equation": "hexyne → C₆H₉* + H*, by C–H scission", "doubts": ["Some of these results are doubtful; see the notes after them."], "sort": "scission of one of its C–H bonds", "lengths_at_its_top_Å": {"C–H, parting": 1.68}, "bader_charge_of_the_gas's_atoms_at_its_end_e": -0.85, "barrier_eV": {"r²SCAN+rVV10": 1.2, "rev-vdW-DF2": 1.21, "optB88-vdW": 1.3, "spread": "0.10 eV (8%)"}, "top_eV": {"r²SCAN+rVV10": -0.71, "rev-vdW-DF2": -0.2, "optB88-vdW": -0.06, "spread": "0.65 eV (92%)"}, "vibrations": "calculated", "log10_prefactor_per_second_at_250_C": 13.7, "notes_on_the_results": {"doubts": ["By r²SCAN+rVV10 at 250 °C its H could return within a second, so its rate holds only if that H is carried off.", "Its reaction energy is that of a lower form of the product, to which no way was calculated."]}}, "log10_rate_of_the_fastest_reaction_per_site_per_second": {"r²SCAN+rVV10": [1.2, 3.6, 5.0], "rev-vdW-DF2": [1.0, 3.1, 2.9], "optB88-vdW": [0.0, 1.9, 1.7], "spread": [1.2, 1.7, 3.3]}}}, "inhibitor_layers": {"Cu(111)": {"form": "a layer of C₆H₉ from hexyne, held by C–Cu bonds (hexyne → C₆H₉* + ½ H₂)", "molecules_in_the_cell": 4, "molecules_per_nm2": 2.7, "height_Å": 4.5, "bonds_to_the_face": {"C–Cu": {"for_each_molecule": 7.0, "mean_Å": 2.12}}, "share_of_the_face_hidden_from_above": 0.88, "widest_opening_from_above_Å": 2.2, "widest_opening_with_one_missing_Å": 3.4, "energy_of_adding_the_first_eV": {"r²SCAN+rVV10": -0.95, "rev-vdW-DF2": -0.55, "optB88-vdW": -0.5, "spread": "0.45 eV (47%)"}, "loss_by_H₂O": {"equation": "C₆H₉* + H₂O → hexyne + OH*", "doubts": ["Some of these results are doubtful; see the notes after them."], "top_eV": {"r²SCAN+rVV10": 0.21, "rev-vdW-DF2": 0.33, "optB88-vdW": 0.29, "spread": "0.12 eV (57%)"}, "vibrations": "calculated", "log10_rate_per_molecule_per_second": {"r²SCAN+rVV10": [-1.1, -0.1, 0.2], "rev-vdW-DF2": [-1.7, -1.1, -0.7], "optB88-vdW": [-1.3, -0.7, -0.4], "spread": [0.6, 1.0, 0.9]}, "notes_on_the_results": {"doubts": ["A stretch of its way has no located saddle, and a higher one may lie there.", "The layer is crowded, in that its weakest molecule gains 0.4 eV less than a lone one in r²SCAN+rVV10. Any one molecule's loss can relieve that, so a fast loss may only thin the layer."]}}}}, "precursor_on_a_full_layer": {"Cu(111)": {"note": "These take the layer as given, though r²SCAN+rVV10 doesn't show it to stay at 150 °C.", "cell": "1.48 nm², with 168 atoms in the slab and its layer, 2×2 k-points and a cutoff of 510 eV", "doubts": ["Some of these results are doubtful; see the notes after them."], "not_searched": ["No attack on the inhibitor was searched, since none of the usual sorts suits it and this precursor."], "whole_molecule": {"shortest_distances_Å": {"its Cl to the face's Cu": 2.57, "its Hf to an inhibitor's C": 2.31}, "height_of_its_Hf_above_the_undisturbed_layer's_highest_heavy_atom_Å": 0.2, "bader_charge_of_the_bound_molecule_e": -0.2, "binding_energy_eV": {"r²SCAN+rVV10": -0.96, "rev-vdW-DF2": -0.65, "optB88-vdW": -0.9, "spread": "0.31 eV (32%)"}, "vibrations": "estimated", "desorption": {"log10_prefactor_per_second_at_250_C": 16.8, "log10_rate_constant_per_second": {"r²SCAN+rVV10": [6.1, 8.2, 9.5], "rev-vdW-DF2": [9.8, 11.2, 12.1], "optB88-vdW": [6.9, 8.8, 10.1], "spread": [3.7, 3.0, 2.6]}}}, "fastest_reaction_by_r²SCAN+rVV10_at_250_C": {"equation": "HfCl₄ → HfCl₃* + Cl*", "doubts": ["Some of these results are doubtful; see the notes after them."], "sort": "scission of its Hf–Cl bond", "lengths_at_its_top_Å": {"Hf–Cl, parting": 3.48}, "barrier_eV": {"r²SCAN+rVV10": 0.41, "rev-vdW-DF2": 0.41, "optB88-vdW": 0.45, "spread": "0.04 eV (10%)"}, "top_eV": {"r²SCAN+rVV10": -0.56, "rev-vdW-DF2": -0.24, "optB88-vdW": -0.44, "spread": "0.32 eV (57%)"}, "reaction_energy_eV": {"r²SCAN+rVV10": -0.68, "rev-vdW-DF2": -0.35, "optB88-vdW": -0.53, "spread": "0.33 eV (49%)"}, "vibrations": "from the clean face and estimated", "log10_prefactor_per_second_at_250_C": 13.1, "notes_on_the_results": {"doubts": ["By r²SCAN+rVV10 at 250 °C its product mostly falls back, so its rate rests on the assumed further step, and would be higher if that is quicker.", "The search moved inhibitors by up to 1.9 Å across the face, and the energies include that. No barrier to those moves was calculated, so the layer may block more than this shows."]}}, "log10_rate_of_the_fastest_reaction_per_site_per_second": {"r²SCAN+rVV10": [-5.0, -6.4, -7.3], "rev-vdW-DF2": [-8.9, -9.6, -9.9], "optB88-vdW": [-6.8, -7.8, -8.5], "spread": [3.9, 3.2, 2.6]}, "notes_on_the_results": {"doubts": ["The search moved inhibitors by up to 1.9 Å across the face, and the energies include that. No barrier to those moves was calculated, so the layer may block more than this shows."]}}, "Ta₂O₅": {"note": "These take the layer as given, though r²SCAN+rVV10 doesn't show it to stay at 150 or 250 or 350 °C.", "not_searched": ["The clean face's reaction HfCl₄ → HfCl₃* + Cl* wasn't searched here."], "whole_molecule": {"shortest_distances_Å": {"its Hf to an inhibitor's H": 3.23}, "height_of_its_Hf_above_the_undisturbed_layer's_highest_heavy_atom_Å": 1.7, "bader_charge_of_the_bound_molecule_e": 0.01, "binding_energy_eV": {"r²SCAN+rVV10": -0.38, "rev-vdW-DF2": -0.29, "optB88-vdW": -0.49, "HSE06-D3(BJ)": -0.44, "spread": "0.20 eV (53%)"}, "vibrations": "estimated", "desorption": {"log10_rate_constant_per_second": {"r²SCAN+rVV10": ["at once", "at once", "at once"], "rev-vdW-DF2": ["at once", "at once", "at once"], "optB88-vdW": [12.0, 12.9, "at once"], "HSE06-D3(BJ)": [12.6, "at once", "at once"]}}}, "log10_rate_of_the_fastest_reaction_per_site_per_second": {"r²SCAN+rVV10": [0.9, 0.6, 0.3], "rev-vdW-DF2": [-1.9, -1.7, -1.6], "optB88-vdW": [1.4, 1.0, 0.7], "HSE06-D3(BJ)": [0.6, 0.3, 0.1], "spread": [3.3, 2.7, 2.3]}, "other_reactions": [{"equation": "O–[C₆H₁₁]* + HfCl₄ → O–HfCl₃* + [C₆H₁₁]Cl, where the inhibitor's group is in square brackets", "r²SCAN+rVV10": {"top_eV": 1.04, "reaction_energy_with_the_by_product_in_the_gas_eV": -0.08}}]}}, "precursor_on_a_layer_with_one_molecule_missing": {"Cu(111)": "Its search failed, or found no lasting reaction though the full layer's did, so no value is given.", "Ta₂O₅": {"note": "These take the layer as given, though r²SCAN+rVV10 doesn't show it to stay at 150 or 250 or 350 °C.", "not_searched": ["The clean face's reaction HfCl₄ → HfCl₃* + Cl* wasn't searched here."], "whole_molecule": {"shortest_distances_Å": {"its Cl to the face's Ta": 2.58, "its Hf to the face's O": 2.07}, "height_of_its_Hf_above_the_undisturbed_layer's_highest_heavy_atom_Å": -2.3, "bader_charge_of_the_bound_molecule_e": -0.02, "binding_energy_eV": {"r²SCAN+rVV10": -1.61, "rev-vdW-DF2": -1.4, "optB88-vdW": -1.68, "HSE06-D3(BJ)": -1.71, "ωB97M-V": -1.7, "spread": "0.31 eV (19%)"}, "vibrations": "estimated", "desorption": {"log10_prefactor_per_second_at_250_C": 17.6, "log10_rate_constant_per_second": {"r²SCAN+rVV10": [-1.6, 2.1, 4.5], "rev-vdW-DF2": [0.8, 4.0, 6.2], "optB88-vdW": [-2.6, 1.3, 3.9], "HSE06-D3(BJ)": [-2.9, 1.1, 3.7], "ωB97M-V": [-2.7, 1.2, 3.8], "spread": [3.7, 2.9, 2.5]}}}, "log10_rate_of_the_fastest_reaction_per_site_per_second": {"r²SCAN+rVV10": [0.7, 3.1, 3.8], "rev-vdW-DF2": [2.1, 3.7, 3.4], "optB88-vdW": [1.4, 3.5, 4.0], "HSE06-D3(BJ)": [1.1, 3.3, 4.0], "ωB97M-V": [-0.8, 1.8, 3.4], "spread": [2.9, 1.9, 0.6]}, "other_reactions": [{"equation": "O–[C₆H₁₁]* + HfCl₄ → O–HfCl₃* + [C₆H₁₁]Cl, where the inhibitor's group is in square brackets", "r²SCAN+rVV10": {"top_eV": 0.38, "reaction_energy_with_the_by_product_in_the_gas_eV": -0.03}}]}}, "comparison": {"about": "These are calculated steps on ideal slabs, and no forecast of whether or where a film grows, even where the methods agree. A rule that we built on such steps called 22 of 50 published cases of selective deposition rightly (44%), where always saying “no selectivity” gets 25. What follows comes from the same states as the rates above. The precursor's uptake is how often an empty site gains it for at least a second. Where the bound molecule stays that long, every collision is assumed to count, less any that a calculated saddle before that state turns back. Otherwise it's the collisions times the chance of its likeliest reaction that leaves its central atom there. It has a range where a product can fall back or carry that atom off, or where the whole molecule, if it ignored its neighbours, would fill most sites but leaves within a second, as the further step that uses that state up takes a second or no time. Where r²SCAN+rVV10 has a by-product leave within that second, its calculated exit is the further step, and gives no range. By our own criterion the inhibitor stays where a lone molecule takes the layer's form within 100 s at 100 Pa, and then can't return to the gas within a second. A form that loses an H to a metal, or an acidic one to a bare metallic nitride's N or a metal's adsorbed O (whose hop to the metal is assumed), stays instead unless it's over 0.2 eV uphill in free energy, with that H adsorbed or gone as H₂ at 0.1 Pa, and always where we lack the H's energy. The layer is then taken to be complete, unless heat removes one of its molecules, or takes one over the top of a scission on a metal (other than a β hydrogen's), within a second, which may only thin it, and the precursor then has no rate. Nor has it where a form that wouldn't last crosses such a top, or loses one of two fragments other than H, sooner than it returns to the gas. Otherwise, where no form stays the surface is taken to be clean, though a few molecules may still break there, and where only another form does, whose layer wasn't calculated, the precursor has no rate. A layer is full by our own cut-off on what a further molecule gains, and a missing molecule's site is as it was before the inhibitor came. Further bonds, cross-links and reactions of a molecule's leftover ligands are left out, and only a few sorts of loss were searched. A form that has given off a by-product is assumed not to return, though on a hydroxylated oxide it might, by taking a neighbouring OH's proton.", "the_inhibitor's_fate": {"Cu(111)": {"note": "These leave out its decomposition, which has no calculated rate.", "r²SCAN+rVV10": ["stays in another form", "stays unless it decomposes", "stays unless it decomposes"], "rev-vdW-DF2": ["stays but may not fill its layer", "stays but may not fill its layer", "stays only if its by-product can't return"], "optB88-vdW": ["stays but may not fill its layer", "stays only if its by-product can't return", "stays only if its by-product can't return"]}, "Ta₂O₅": {"r²SCAN+rVV10": ["reacts too slowly to stay", "reacts too slowly to stay", "reacts too slowly to stay"], "rev-vdW-DF2": ["reacts too slowly to stay", "reacts too slowly to stay", "reacts too slowly to stay"], "optB88-vdW": ["reacts too slowly to stay", "is thinned by heat", "is thinned by heat"], "HSE06-D3(BJ)": ["reacts too slowly to stay", "reacts too slowly to stay", "reacts too slowly to stay"], "ωB97M-V": ["reacts too slowly to stay", "reacts too slowly to stay", "reacts too slowly to stay"]}}, "log10_of_the_precursor's_uptake_on_Cu(111)_over_that_on_Ta₂O₅": {"without the inhibitor": {"r²SCAN+rVV10": ["-3.0 to 0.0", "-5.5 to 0.0", "-7.2 to 0.0"], "rev-vdW-DF2": ["-8.8 to 0.0", "-10.2 to 0.0", "-11.1 to -0.1"], "optB88-vdW": ["-8.1 to 0.0", "-9.6 to 0.0", "-10.6 to 0.0"], "spread": [5.8, 4.7, 3.9]}}, "at_250_C": {"the inhibitor": "By r²SCAN+rVV10, on Cu(111) the inhibitor stays unless it decomposes, and on Ta₂O₅ it reacts too slowly to stay. On Cu(111) the layer's form lasts only if the H that it loses is carried off. On Cu(111) H₂O removes a better-held molecule of the layer in very roughly 10^0 s (C₆H₉* + H₂O → hexyne + OH*, +0.7 eV), which may only thin it, as it's crowded. What that leaves can differ from the calculated gap. On Cu(111) no rate is given for the layer's loss by heat. On Ta₂O₅ the inhibitor would react in about 10^3.2 s, so a longer dose or a slightly lower barrier would leave some of it. On Ta₂O₅ the inhibitor's own barrier is rough, as its top is no saddle. By optB88-vdW, on Ta₂O₅ it is thinned by heat.", "without the inhibitor": "By r²SCAN+rVV10, on Cu(111) the precursor is taken up by reacting (HfCl₄ → HfCl₃* + Cl*), at about 10^-1 s⁻¹, or at about 10^4 s⁻¹ if that product, which can fall back, is used up at once. On Ta₂O₅ the precursor binds by 2.2 eV and stays, and is assumed to be taken up at every collision, which is an upper limit, as any barrier on its way in is left out. Its calculated uptake is left undecided between the two by all 3 methods."}}, "run_times": {"about": "Measured hours of all the calculations that this pair draws on, most of which other records share. A card is a GPU.", "programs": ["dft", "dft", "PET-MAD-S 1.6.0", "dft-python", "simple-dftd3 1.7"], "r²SCAN+rVV10": {"core_hours": 981.94}, "rev-vdW-DF2": {"core_hours": 115.36}, "optB88-vdW": {"core_hours": 112.48}, "HSE06-D3(BJ)": {"core_hours": 87.53, "card_hours": 0.14}, "ωB97M-V": {"core_hours": 241.41, "card_hours": 0.29}, "searches, and other runs": {"core_hours": 585.86, "card_hours": 0.26}}}